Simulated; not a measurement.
{"formula": "Al2S3", "space_group": "C2/m", "property": "spin–orbit splittings at the band edges", "method": {"name": "r²SCAN with spin–orbit coupling", "program": "dft", "known_error": "In our tests on 11 semiconductors with no atom heavier than tellurium, r²SCAN's split-off energies were typically 5% under the measured ones (in Carrier and Wei, arXiv:cond-mat/0403409), while its gaps are usually too narrow, and its spin splittings have had only one test against measurement (Sakano et al., arXiv:1205.3005)."}, "notes": ["The bands, and so the gap, were made self-consistent with spin–orbit coupling, with no atom moved.", "The crystal has an inversion, which with time reversal keeps every level twofold, so no band's spins are split.", "Coordinates of k are in the reciprocal axes of the conventional cell.", "The remaining notes are on the crystal's structure and ground state.", "The gap in r²SCAN is typically 20 to 30% too narrow, by our tests."], "caution": "The crystal's structure or ground state is in some doubt; see the notes after the results.", "values": {"r²SCAN_gap_without_the_coupling_eV": 2.05, "r²SCAN_gap_with_the_coupling_eV": 2.04, "valence_top_at": "Γ", "conduction_bottom_at": "zone-boundary point k = (0.5, 0.5, −0.5)", "valence_spin_splitting_meV": 0, "valence_spin_splitting_coefficient_α_eV_Å": 0, "conduction_spin_splitting_meV": 0, "conduction_spin_splitting_coefficient_α_eV_Å": 0}, "measured": ["Measured on Al2S3 (P61): band gap 4.1 eV.", "Measured on Al2S3 (α, P61): band gap 4.1 eV (300 K)."], "structure": {"cell": {"a": 6.029, "b": 10.427, "c": 6.093, "beta": 109.97}, "sites": [["Al", "2a", 0, 0, 0], ["Al", "2d", 0, 0.5, 0.5], ["Al", "4g", 0, 0.3442, 0], ["S", "4i", 0.2619, 0, 0.7453], ["S", "8j", 0.2472, 0.3403, 0.7729]], "relaxed_in": "r²SCAN", "starting_structure": "a calculated one from the Alexandria database"}, "ground_state": {"method": "r²SCAN", "program": "dft", "energy_above_hull_meV_per_atom": 54, "magnetic_order": "none"}, "notes_on_the_results": {"notes": ["Without the coupling, neither edge is a threefold level that lies clear of the other bands, so no split-off energy is given.", "The remaining notes are on the crystal's structure and ground state.", "The crystal lies 54 meV per atom above another structure of this formula, one from the Materials Project in space group I4_1/amd."]}, "run_times": {"this_property": ["r²SCAN+SOC single point with band energies (10 atoms, 60 k-points, with a search for the band edges over many further k-points): 13 s on 16 vCPUs (Intel Xeon)."]}}